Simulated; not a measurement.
{"title": "As₄(g) → As₄*, on InP(001)-2×4 with mixed dimers", "sort": "adsorption of a growth species", "process": "epitaxy on InP from the vapour, or its doping, pretreatment or contamination", "equation": "As₄(g) → As₄*", "surface": "InP(001)-2×4 with mixed dimers: one In–P dimer on a whole layer of paired In atoms. It is clean. In the equation, * marks a group on the surface.", "molecules": ["tetraarsenic"], "series": [{"series": "adsorption of a growth species, as the reaction changes (crystal: InP; face: (001)-2×4 with mixed dimers; cover: none)", "what_changes": "the reaction", "here": "As₄(g) → As₄*"}, {"series": "adsorption of a growth species, as the crystal changes (reaction: As₄(g) → As₄*; face: (001)-2×4 with mixed dimers; cover: none)", "what_changes": "the crystal", "here": "InP"}, {"series": "adsorption of a growth species, as the face changes (reaction: As₄(g) → As₄*; crystal: InP; cover: none)", "what_changes": "the face", "here": "(001)-2×4 with mixed dimers"}], "method": {"slab": "The slab has 7 atomic layers, and was built at the bulk's r²SCAN+rVV10 lattice constants. Its lowest two layers are held, as is the underside's ending of H on three dangling bonds in four. The top's reconstruction and cover were chosen, and weren't tested against others. For this record DFT relaxed all but the 56 held atoms of the slab's 124 (In₅₀P₅₀H₂₄), in a periodic cell of 16.65 by 16.65 Å at 90° (2.77 nm²) that is 25 Å high.", "dft": "Plane-wave PAW DFT in our DFT code, with a cutoff of 510 eV (around which the plane waves fade out), the single k-point (0.25, 0.25), Gaussian smearing of 0.02 eV and a dipole correction. Each gas is one molecule in a box, at the same cutoff. Structures were converged on r²SCAN+rVV10's own forces, to 0.03 eV/Å unless a doubt says otherwise, by our optimiser, in which a learned potential only chooses the next point. Each energy is then a single point with a search for lower electronic states, magnetic ones included. The values in HSE06-D3(BJ), rev-vdW-DF2, RPBE and ωB97M-V are such single points on r²SCAN+rVV10's structures, and not those methods' own minima or saddles. RPBE has no dispersion term, so can put a state that dispersion binds, as it does a large adsorbed molecule, far too high.", "search": "Where a state's sites or forms were searched, that was done with the potential PET-MAD (PET-MAD-S 1.6, learned from r²SCAN without spin), with D3(BJ) added. DFT relaxed the lowest few, and its lowest is given, passing over any that were seen to have split or swapped atoms. A lower form may exist."}, "known_errors": ["This sort of step hasn't been checked against measurements. Where 17 of our saddles' energies from the gas were set against experiments, mostly for small molecules on silicon and metals, r²SCAN+rVV10 was off by 0.38 eV on average (70% of their mean size), and too low in 16. On the same structures the error was 0.30 eV (55%) in rev-vdW-DF2, 0.28 eV (51%) in RPBE.", "On our structures, mostly of non-metals, VASP's single points repeated 133 of r²SCAN+rVV10's barriers to 0.008 eV on average (1% of their mean size), and 159 reaction energies to 0.012 eV (1%). A finer k-mesh moved such values by under 0.01 eV on average (under 1%), and by 0.17 eV at most.", "Energies are electronic ones, extrapolated to no smearing, with no zero-point, thermal or entropy terms and no spin–orbit coupling. They hold for this slab and coverage, and the slab's size wasn't varied for this case."], "values": [{"quantity": "adsorption energy", "definition": "The energy with the molecule in the lowest place that was found, less that of the surface and the molecule apart, so it's negative where it binds. No path from the gas was calculated.", "eV": {"r²SCAN+rVV10": -0.92, "HSE06-D3(BJ)": -1.32, "rev-vdW-DF2": -0.88, "RPBE": 0.02, "ωB97M-V": -0.85}, "agreement": "The slab's 4 methods with dispersion agree on the sign, and span 0.47 eV, or 51% of r²SCAN+rVV10's value."}], "states": {"about": "All of these are r²SCAN+rVV10's, unless a key names another method. An atom's number is its place in the cell, and a bonded neighbour is any atom within about 1.3 times the sum of the covalent radii, which at a saddle can be a mere contact. Bader's charges are left out where their basins were doubtful, and on a slab with covalent bonds between like atoms, where their signs can mislead. Löwdin's are on another scale, and are too positive by the electrons that their orbitals miss, as their mean shows. A slab's gap and edges are those of the whole thin slab at its k-points, surface states and underside included, so they aren't the material's own. Those points omit Γ, so they can overstate even the slab's gap, and serve only to compare states. Where a molecule has no bound empty level, its LUMO is a state of its box. The dipole is the whole cell's, and is positive where its positive end is on top.", "each": [{"state": "the surface", "formula": "In₅₀P₅₀H₂₄", "forms_relaxed_by_dft": 1, "loewdin_charges_e": {"mean of all atoms": 0.03}, "gap_eV": {"r²SCAN+rVV10": 1.37, "HSE06-D3(BJ)": 1.69}, "band_edges_from_the_vacuum_eV": {"r²SCAN+rVV10": {"highest_filled": -4.67, "lowest_empty": -3.29}, "HSE06-D3(BJ)": {"highest_filled": -4.76, "lowest_empty": -3.07}}, "dipole_e_Å": 0.26}, {"state": "As₄ in the gas", "formula": "As₄", "bonded_neighbours_Å": {"As1": "As2 2.42, As4 2.42, As3 2.42", "As2": "As1 2.42, As3 2.42, As4 2.42"}, "loewdin_charges_e": {"As1": 0.07, "As2": 0.07, "mean of all atoms": 0.07}, "homo_lumo_gap_eV": {"r²SCAN+rVV10": 4.6, "HSE06-D3(BJ)": 5.15}}, {"state": "As₄ on the surface", "formula": "In₅₀As₄P₅₀H₂₄", "forms_relaxed_by_dft": 8, "bonded_neighbours_Å": {"As125": "As128 2.44, As127 2.44, As126 2.44", "As126": "As125 2.44, As127 2.46, As128 2.47"}, "loewdin_charges_e": {"As125": 0.09, "As126": 0.19, "mean of all atoms": 0.03}, "gap_eV": {"r²SCAN+rVV10": 1.32, "HSE06-D3(BJ)": 1.65}, "band_edges_from_the_vacuum_eV": {"r²SCAN+rVV10": {"highest_filled": -4.58, "lowest_empty": -3.26}, "HSE06-D3(BJ)": {"highest_filled": -4.69, "lowest_empty": -3.04}}, "dipole_e_Å": 0.39, "positions_Å": "As125 16.70 7.13 17.69; As126 16.73 7.16 15.25; As127 15.52 5.39 16.46; As128 17.97 5.43 16.49"}]}, "run_times": ["relaxations with the learned potential PET-MAD and D3(BJ) (128 atoms): 210 s on 8 vCPUs (AMD EPYC).", "r²SCAN+rVV10 relaxation in our DFT code, with the learned potential PET-MAD choosing the steps, 9 runs (124 to 128 atoms): 249 to 869 s each on 16 vCPUs (AMD EPYC 9755, Intel Xeon, Intel Xeon 6975P-C, Intel Xeon Platinum 8488C).", "r²SCAN+rVV10 single point in our DFT code, with a search for lower electronic states, 9 runs (124 to 128 atoms): 201 to 487 s each on 16 vCPUs (AMD EPYC, Intel Xeon).", "rev-vdW-DF2 single point in our DFT code, with a search for lower electronic states, 2 runs (124 to 128 atoms): 126 to 294 s each on 16 vCPUs (AMD EPYC, AMD EPYC 9755).", "RPBE single point in our DFT code, with a search for lower electronic states, 2 runs (124 to 128 atoms): 169 to 277 s each on 16 vCPUs (AMD EPYC 9755, Intel Xeon).", "HSE06-D3(BJ) single point in our DFT code, with a search for lower electronic states, 2 runs (124 to 128 atoms): 1,461 to 2,060 s each on 16 vCPUs (Intel Xeon, Intel Xeon 6975P-C).", "a run of our DFT code that needed more memory, 2 runs (124 to 128 atoms): 825 to 931 s each on 16 vCPUs (AMD EPYC, AMD EPYC 9R45).", "ωB97M-V single point in our DFT code, with a search for lower electronic states, 2 runs (124 to 128 atoms): 3,329 to 4,988 s each on 32 vCPUs (AMD EPYC 9755, Intel Xeon).", "r²SCAN+rVV10 relaxation of a molecule in our DFT code, with the learned potential PET-MAD choosing the steps (4 atoms): 13 s on 8 vCPUs (AMD EPYC).", "r²SCAN+rVV10 single point of a molecule in our DFT code, with a search for lower electronic states (4 atoms): 14 s on 8 vCPUs (AMD EPYC).", "rev-vdW-DF2 single point of a molecule in our DFT code, with a search for lower electronic states (4 atoms): 10 s on 8 vCPUs (AMD EPYC).", "RPBE single point of a molecule in our DFT code, with a search for lower electronic states (4 atoms): 6 s on 8 vCPUs (AMD EPYC).", "HSE06-D3(BJ) single point of a molecule in our DFT code, with a search for lower electronic states (4 atoms): 14 s on 8 vCPUs (AMD EPYC).", "ωB97M-V single point of a molecule in our DFT code, with a search for lower electronic states (4 atoms): 32 s on 8 vCPUs (AMD EPYC)."]}